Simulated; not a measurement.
{"formula": "C12H12NO2P", "space_group": "P2_1", "property": "band gap under pressure", "method": {"name": "r²SCAN+rVV10, from cells of slightly less and more volume with the shape and atoms relaxed, at 0 K", "program": "dft", "known_error": "In our tests of r²SCAN on nine mostly stiff crystals without moments, the gap's dE/d ln V was on average 1.0 eV from the measured one and its dE/dP 7 meV per GPa, though a soft crystal's error per GPa can be many times that."}, "notes": ["Its molecules, chains or layers are only weakly bound to one another, so the modulus, and any slope per GPa, is rough.", "The remaining notes are on the crystal's structure and ground state.", "In a crystal of molecules, the gap in r²SCAN+rVV10 was typically 35 to 45% narrower than by G₀W₀ in our tests."], "caution": "Some of these results are doubtful; see the notes after them.", "structure": {"cell": {"a": 8.435, "b": 5.668, "c": 11.715, "beta": 104.42}, "sites": [["C", "2a", 0.0273, 0, 0.1985], ["C", "2a", 0.0466, 0.7073, 0.8524], ["C", "2a", 0.0454, 0.3801, 0.1096], ["C", "2a", 0.1853, 0.637, 0.4928], ["C", "2a", 0.1934, 0.9647, 0.2105], ["C", "2a", 0.211, 0.4265, 0.4391], ["C", "2a", 0.2123, 0.3466, 0.122], ["C", "2a", 0.2743, 0.6859, 0.6071], ["C", "2a", 0.2866, 0.138, 0.1723], ["C", "2a", 0.3243, 0.2633, 0.5003], ["C", "2a", 0.3884, 0.5232, 0.6686], ["C", "2a", 0.4121, 0.3102, 0.6149], ["H", "2a", -0.0129, 0.5407, 0.0694], ["H", "2a", 0.0467, 0.3658, 0.7737], ["H", "2a", 0.0958, 0.7636, 0.4462], ["H", "2a", 0.1767, 0.7324, 0.8625], ["H", "2a", 0.1417, 0.3874, 0.3501], ["H", "2a", 0.2501, 0.8016, 0.2485], ["H", "2a", 0.2546, 0.8493, 0.6497], ["H", "2a", 0.2854, 0.4792, 0.0921], ["H", "2a", 0.3561, 0.0866, 0.8572], ["H", "2a", 0.3432, 0.0982, 0.4589], ["H", "2a", 0.4411, 0.85, 0.0232], ["H", "2a", 0.4968, 0.1795, 0.6632], ["P", "2a", 0.4991, 0.5961, 0.816], ["O", "2a", 0.3412, 0.2515, 0.8786], ["O", "2a", 0.4246, 0.8091, 0.8579], ["N", "2a", 0.4977, 0.8424, 0.1115]], "relaxed_in": "r²SCAN+rVV10", "starting_structure": "a measured one from the Crystallography Open Database"}, "values": {"gap_slope_with_pressure_meV_per_GPa": -51.9, "gap_slope_with_log_volume_eV": 0.6, "least_direct_gap_slope_with_log_volume_eV": 0.42, "hydrostatic_bulk_modulus_GPa": 11.6}, "ground_state": {"method": "r²SCAN+rVV10", "program": "dft", "energy_above_hull_meV_per_atom": 250, "band_gap_eV": 3.9, "magnetic_order": "none"}, "notes_on_the_results": {"notes": ["With 2% less and more volume (steps of 0.02 in ln V), and the shape and atoms relaxed, the pressure changes by +0.25 and −0.21 GPa, which is a bulk modulus of 11.6 GPa. Each 1% of volume changes a by 0.27%, b by 0.34% and c by 0.42%, and the angles too.", "The r²SCAN+rVV10 gap changes by −13 meV when squeezed and by +11 meV when stretched, so dE/d ln V is 0.60 eV and dE/dP is −51.9 meV per GPa.", "The least direct gap changes by −7 meV when squeezed and by +9 meV when stretched, so its dE/d ln V is 0.42 eV and its dE/dP is −36.7 meV per GPa.", "A slope of under 1 eV in the volume is within the method's error, so even its sign is unsure."]}, "run_times": {"this_property": ["r²SCAN+rVV10 relaxation in a fixed cell, 9 runs (56 atoms, 80 k-points): from 43 s (6 steps) to 3.6 min (8 steps) on 16 vCPUs, summing to 17 min.", "r²SCAN+rVV10 single point with band energies, 3 runs (56 atoms, 18 k-points, bands at 37 k-points): 25 to 37 s each on 16 vCPUs (Intel Xeon), summing to 93 s.", "Together these used 4.8 vCPU-hours."]}}